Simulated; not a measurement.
{"formula": "LiVO2Cl2", "space_group": "P2_1", "property": "effective masses", "method": {"name": "r²SCAN without spin–orbit coupling or phonons, as the bare bands' conductivity masses, averaged over each edge's carriers at 300 K", "program": "The DFT code and BoltzTraP2 26.3.1", "known_error": "In our tests against HSE06 with spin–orbit coupling, r²SCAN's mean masses were 8% off for the electrons of 12 semiconductors and 13% off for the holes of nine, which were mostly too light."}, "notes": ["The layers lie in the ab plane.", "A carrier's mass is the harmonic mean over directions.", "The distance to the next band is the least at one k-point, among the states within 0.1 eV of the edge.", "Values are capped at 50 mₑ. A heavier mass is only rough, and the interpolation's noise can make it far too light.", "Coordinates of k are in the reciprocal axes of the conventional cell.", "The remaining notes are on the crystal's structure and ground state.", "The gap in r²SCAN is typically 20 to 30% too narrow, by our tests."], "values": {"electron_mass_mₑ": 2.8, "electron_masses_by_direction_mₑ": {"along b": 1.2, "at 3° from a": 3.9, "at 3° from the normal to the ab plane": "over 50"}, "electron_mass_within_layers_mₑ": 1.9, "electron_density_of_states_mass_mₑ": 4.6, "effective_density_of_conduction_states_at_300_K_per_cm3": 2.5e+20, "conduction_bottom_at": "zone-boundary point k = (0.5, 0, 0)", "distance_to_the_next_conduction_band_eV": 0.01, "hole_mass_mₑ": 1.4, "hole_masses_by_direction_mₑ": {"along b": 0.66, "at 3° from a": 1.9, "at 3° from the normal to the ab plane": 26}, "hole_mass_within_layers_mₑ": 0.98, "hole_density_of_states_mass_mₑ": 6.3, "effective_density_of_valence_states_at_300_K_per_cm3": 4e+20, "valence_top_at": "zone-boundary point k = (0.5, 0, 0)", "distance_to_the_next_valence_band_eV": 0.0}, "structure": {"cell": {"a": 7.795, "b": 3.434, "c": 7.946, "beta": 112.96}, "sites": [["Li", "2a", 0.1519, 0, 0.2662], ["V", "2a", 0.3297, 0.0313, 0.7428], ["O", "2a", 0.2025, 0.0383, 0.5311], ["O", "2a", 0.3748, 0.5106, 0.8209], ["Cl", "2a", 0.0915, -0.0015, 0.8565], ["Cl", "2a", 0.3813, 0.4983, 0.278]], "relaxed_in": "r²SCAN", "starting_structure": "a calculated one from the Open Quantum Materials Database"}, "ground_state": {"method": "r²SCAN", "program": "dft", "energy_above_hull_meV_per_atom": 33, "magnetic_order": "none"}, "notes_on_the_results": {"notes": ["Electrons, whose edge lies at the zone-boundary point k = (0.5, 0, 0): 1.24 mₑ along b, 3.92 at 3° from a and 84 at 3° from the normal to the ab plane, with a harmonic mean of 2.80. Within the layers the mass runs from 1.24 mₑ along b to 3.92 along a, with a harmonic mean of 1.89. Their density-of-states mass, with all bands and valleys, is 4.57 mₑ. At the edge's own wavevector, the next band lies 0.07 eV higher. Among the states within 0.1 eV of the edge, that vertical distance falls to about 0.01 eV."]}, "run_times": {"this_property": ["r²SCAN single point with band energies, 5 runs (12 atoms, 48 k-points): from 10 s (bands at 264 k-points) to 19 s (bands at 320 k-points) on 16 vCPUs (Intel Xeon), summing to 70 s.", "r²SCAN single point with band energies (12 atoms, 48 k-points, bands at 1 k-point): 11 s on 4 vCPUs (Intel Xeon).", "BoltzTraP2, band interpolation and Boltzmann transport (12 atoms, 7 bands, 595 irreducible k-points): 10 s on 4 vCPUs (AMD EPYC).", "Together these used 20 vCPU-minutes."]}}